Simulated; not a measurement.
{"title": "CF₃• taking H from (*Si)(*SiH)₂SiH, on Si(110), with one H on each top Si atom", "sort": "abstraction by a radical", "process": "chemical etching, by neutral molecules or atoms in a vacuum, with no ions, light or solvent", "equation": "(*Si)(*SiH)₂SiH + CF₃(g) → (*Si)(*SiH)₂Si• + CHF₃(g)", "notation": "A star marks an atom that is bound to the rest of the solid, a dot a dangling bond, and (g) one molecule or atom in the gas.", "surface": "Si(110), with one H on each top Si atom.", "molecules": ["CF₃, trifluoromethyl radical"], "series": [{"series": "A radical takes an atom from the surface (the surface: Si(110), with one H on each top Si atom; the site: 1; the bond: to H; the atom's end groups: H; the atom's bonds to the solid: 3)", "what_changes": "the etchant", "here": "CF₃"}, {"series": "A radical takes an atom from the surface (the etchant: CF₃; the atom's end groups: H; the atom's bonds to the solid: 3; the kind of bond: an end group's)", "what_changes": "the surface and its site", "here": "Si(110), with one H on each top Si atom; site 1; (*Si)(*SiH)₂SiH; bond to H"}], "method": {"slab": "The slab was cut from the bulk crystal, with 5 atomic layers and an H-capped back. The lowest layer and its H are held. For this record DFT relaxed all but the 24 held atoms of the slab's 84 (Si₆₀H₂₄), in a periodic cell of 11.53 by 10.87 Å at 90° (1.25 nm²) that is 27.5 Å high. The cell's sides and the held atoms' places were set beforehand, with our DFT code, another plane-wave PAW code.", "dft": "Plane-wave PAW DFT in VASP 6.6.1, with a cutoff of 500 eV, a 2×2 mesh of k-points shifted from Γ by 0.5 and 0.5 of a step, Gaussian smearing of 0.01 eV and a dipole correction. Each gas is one molecule in a box, at the same cutoff. The PAW datasets are VASP's C_GW_new, F_GW_new, H_GW and Si, whose projectors are applied in real space on slabs. Structures were converged on r²SCAN+rVV10's own forces, to 0.03 eV/Å unless a doubt says otherwise, by our optimiser, in which a learned potential only chooses the next point. Each energy is then a single point from a fresh start, with its total moment held at a whole number. Where a closed shell on a slab had orbitals that polarise easily, or a narrow gap, a start with opposed moments was tried too, and a triplet if that won, if the gap was narrow or, in r²SCAN+rVV10, if one atom had filled and empty levels close together. A molecule with a small gap was tried at other total moments. Other methods began from r²SCAN+rVV10's moments, and on a slab kept an open shell's total. The lowest state is given, and that search can miss a lower one. The values in HSE06-D3(BJ), rev-vdW-DF2 and RPBE are such single points on r²SCAN+rVV10's structures, and not those methods' own minima or saddles. RPBE has no dispersion term, so can put a state that dispersion binds, as it does a large adsorbed molecule, far too high. Short launches in RPBE start each run, seed its spins, and print the charges of r²SCAN+rVV10's orbitals, which they then hold still. Their energies and forces, of which VASP can warn, aren't used. HSE06's exact exchange is on VASP's coarser grid (PRECFOCK = Fast), which by an estimate puts about 1% of such cases off by 0.02 to 0.05 eV, or over 10% of a small value.", "search": "Paths were searched with the potential PET-MAD (PET-MAD-S 1.6, learned from r²SCAN without spin), with D3(BJ) added. From 1 choice of reacting atoms it relaxed 80 poses with the bonds half made, tried to climb from 7 of them to saddles, and drove the bonds from 10 other starts, and found 10 paths, repeats included. 2 of the lowest paths were then tried in DFT. The record gives one that runs downhill from the gas if there is one, and otherwise the lowest, preferring those without side reactions. Each saddle has a negative curvature in DFT, and was followed down on both sides. A lower path, or another reaction altogether, may exist. Any barrier between the gas and the path's start wasn't searched for in DFT. Beside those counts, a second search from 27 new starts, with another learned potential, offered DFT one further path. The lowest product was also sought by a second search, from new starts.", "clusters": "A value “on a cluster” is the slab's in HSE06-D3(BJ), plus the named method's less HSE06-D3(BJ)'s on CH10F3Si4, which is cut from each structure around the reacting atoms, with H on its 7 cut bonds. A gas is its own cluster. Those runs are PySCF's, all-electron and scalar-relativistic (X2C), with density fitting and no counterpoise correction. The functionals are in x2c-TZVPPall with added diffuse functions, and the VV10 and rVV10 terms are evaluated on densities that were converged without them. CCSD(T) is on restricted Hartree–Fock orbitals in x2c-TZVPPall, with a frozen core, and without the empty natural orbitals that MP2 and HSE06 hardly fill. MP2 adds those orbitals and the step to x2c-QZVPPall with diffuse functions, without extrapolating. Whatever the cluster leaves out, such as most of a molecule's binding by dispersion, stays the hybrid's. As a test of the cut, the change from r²SCAN+rVV10 to HSE06-D3(BJ) in the reaction energy differs by 0.05 eV between cluster and slab, or 5% of that value. In six steps of deposition, ωB97M-V's values on a cluster lay a mean 0.07 eV (6%) from its values on the whole slab in our DFT code, mostly binding more, and 0.19 eV (25%) for one adsorption.", "zero_point_terms": "They are harmonic, from the vibrations of 11 atoms at and around the reacting bonds, with all the others held. DFT's are from central differences of 0.03 Å, which soften the turning of an X–H, so that a free H₂'s or HF's reads up to about 200i cm⁻¹. "}, "known_errors": ["For five abstractions of H from silanes and germane by H or Br atoms in the gas, whose measured activation energies are 0.03 to 0.22 eV, r²SCAN+rVV10 and HSE06-D3(BJ) gave no barrier, and CCSD(T) on r²SCAN+rVV10's paths was 67% too low, so all missed our mark. These checks, and any counts of repeated searches, are from calculations in our DFT code, another code. The quickest 26 of 28 steps that were searched afresh in both codes had the same sort of outcome, though in one a search found only a part of the path. Their r²SCAN+rVV10 barriers and other energies differed by a mean 0.018 eV (under 2%), and by at most 0.05 eV but for two reaction energies (0.13 and 0.28 eV), whose searches probably found different products. The other 2 weren't compared.", "In a random 44 steps with a whole barrier, a harder search from another seed moved that by a mean 0.04 eV (3%), and lowered no highest saddle by over 0.05 eV, but in two it found only a barrier 0.3 or 0.5 eV (5 or 48%) higher. Of eight with a partial or stray path, it lowered one by 1.05 eV (75% of those barriers' mean). Of 11 with no barrier, it gave a saddle in one. ", "Energies are electronic ones, extrapolated to no smearing, with no zero-point, thermal or entropy terms and no spin–orbit coupling. They hold for this slab and coverage, and the slab's size wasn't varied for this case."], "doubts": ["Semilocal DFT spreads an unpaired electron too widely, which usually lowers a radical's barriers, and can remove them."], "reacting_bonds": {"mechanism_searched": "The radical takes H from Si, and leaves with it.", "site_and_mechanism": "directly", "bonds_to_form": ["C85–H73"], "bonds_to_break": ["Si49–H73"]}, "outcome": "One saddle was found on the path. The step's largest rise is from the path's end to the products apart.", "values": [{"quantity": "barrier", "definition": "The energy of the saddle less that of the path's start.", "eV": {"r²SCAN+rVV10": 0.07, "CCSD(T) on a cluster": 0.16, "HSE06-D3(BJ)": 0.06, "rev-vdW-DF2": -0.02, "RPBE": -0.01, "ωB97M-V on a cluster": 0.13}, "agreement": "The slab's 3 methods with dispersion lie on both sides of zero, and span 0.09 eV.", "zero_point_term_to_add_eV": {"r²SCAN+rVV10": -0.06}}, {"quantity": "saddle's energy from the gas", "definition": "The energy of the saddle less that of the reactants apart. It's negative where the saddle lies below the gas's level.", "eV": {"r²SCAN+rVV10": -0.11, "CCSD(T) on a cluster": 0.03, "HSE06-D3(BJ)": -0.08, "rev-vdW-DF2": -0.19, "RPBE": 0.1, "ωB97M-V on a cluster": -0.01}, "agreement": "The slab's 3 methods with dispersion agree on the sign, and span 0.11 eV, or 100% of r²SCAN+rVV10's value. RPBE, without dispersion, has the opposite sign to r²SCAN+rVV10.", "zero_point_term_to_add_eV": {"r²SCAN+rVV10": -0.04}}, {"quantity": "reverse barrier", "definition": "The energy of the saddle less that of the path's end.", "eV": {"r²SCAN+rVV10": 1.19, "CCSD(T) on a cluster": 1.46, "HSE06-D3(BJ)": 1.34, "rev-vdW-DF2": 1.19, "RPBE": 1.24, "ωB97M-V on a cluster": 1.4}, "agreement": "The slab's 3 methods with dispersion span 0.15 eV, or 13% of r²SCAN+rVV10's value.", "zero_point_term_to_add_eV": {"r²SCAN+rVV10": -0.19}}, {"quantity": "largest rise", "definition": "Each method's own largest rise from one state to a later one, between the reactants and the products, among the states that it calculated. In r²SCAN+rVV10 it's from the path's end to the products apart.", "eV": {"r²SCAN+rVV10": 0.16, "CCSD(T) on a cluster": 0.16, "HSE06-D3(BJ)": 0.16, "rev-vdW-DF2": 0.16, "RPBE": 0.1, "ωB97M-V on a cluster": 0.13}, "agreement": "The slab's 3 methods with dispersion span 0.00 eV, or 0% of r²SCAN+rVV10's value.", "zero_point_term_to_add_eV": {"r²SCAN+rVV10": -0.01}}, {"quantity": "adsorption energy", "definition": "The energy of the path's start less that of the reactants apart. It's negative where the gas binds, before it reacts. Only places near the reacting sites were searched.", "eV": {"r²SCAN+rVV10": -0.18, "CCSD(T) on a cluster": -0.14, "HSE06-D3(BJ)": -0.14, "rev-vdW-DF2": -0.17, "RPBE": 0.1, "ωB97M-V on a cluster": -0.14}, "agreement": "The slab's 3 methods with dispersion agree on the sign, and span 0.04 eV, or 22% of r²SCAN+rVV10's value. RPBE, without dispersion, has the opposite sign to r²SCAN+rVV10.", "zero_point_term_to_add_eV": {"r²SCAN+rVV10": 0.02}}, {"quantity": "reaction energy", "definition": "The energy of the products apart less that of the reactants apart. It's negative where the step releases energy. The surface after was relaxed from this path's end, and may not be in its lowest form.", "eV": {"r²SCAN+rVV10": -1.15, "CCSD(T) on a cluster": -1.3, "HSE06-D3(BJ)": -1.26, "rev-vdW-DF2": -1.21, "RPBE": -1.2, "ωB97M-V on a cluster": -1.27}, "agreement": "The slab's 3 methods with dispersion agree on the sign, and span 0.11 eV, or 10% of r²SCAN+rVV10's value. RPBE, without dispersion, has the same sign as r²SCAN+rVV10.", "zero_point_term_to_add_eV": {"r²SCAN+rVV10": 0.14}}, {"quantity": "reaction energy before anything leaves", "definition": "The energy of the path's end less that of the reactants apart.", "eV": {"r²SCAN+rVV10": -1.3, "CCSD(T) on a cluster": -1.44, "HSE06-D3(BJ)": -1.42, "rev-vdW-DF2": -1.37, "RPBE": -1.14, "ωB97M-V on a cluster": -1.41}, "agreement": "The slab's 3 methods with dispersion agree on the sign, and span 0.12 eV, or 9% of r²SCAN+rVV10's value. RPBE, without dispersion, has the same sign as r²SCAN+rVV10.", "zero_point_term_to_add_eV": {"r²SCAN+rVV10": 0.15}}, {"quantity": "desorption energy of what leaves", "definition": "The energy of the products apart less that of the path's end. It includes the surface's relaxation afterwards, and no barrier to it was searched for.", "eV": {"r²SCAN+rVV10": 0.16, "CCSD(T) on a cluster": 0.14, "HSE06-D3(BJ)": 0.16, "rev-vdW-DF2": 0.16, "RPBE": -0.06, "ωB97M-V on a cluster": 0.13}, "agreement": "The slab's 3 methods with dispersion agree on the sign, and span 0.00 eV, or 0% of r²SCAN+rVV10's value. RPBE, without dispersion, has the opposite sign to r²SCAN+rVV10.", "zero_point_term_to_add_eV": {"r²SCAN+rVV10": -0.01}}], "rate_constants": {"about": "log₁₀ of rates in s⁻¹ over one saddle at one site, by harmonic transition-state theory. Each takes its method's energies, and r²SCAN+rVV10's quantum vibrations of the atoms that the zero-point terms cover, with those under 50 cm⁻¹ raised to that. The spread is that of the methods with dispersion. It isn't the whole error, since tunnelling, other paths, anharmonic motion and the other atoms' entropy are left out. None is given where a barrier is too low for the theory, or from a molecule that the method binds by under 3kT. They haven't been checked against measurements, and aren't rates of growth or etching.", "tables": [{"of": "From the gas over the saddle. It's for a free site and an ideal gas at 1 Torr, and holds while adsorbed molecules mostly desorb again. None is given where they would mostly fill the site.", "rates": [{"celsius": 25, "log10_per_second": {"r²SCAN+rVV10": 4.1, "CCSD(T) on a cluster": 1.7, "HSE06-D3(BJ)": 3.5, "rev-vdW-DF2": null, "RPBE": 0.5, "ωB97M-V on a cluster": 2.3}}, {"celsius": 250, "log10_per_second": {"r²SCAN+rVV10": 3.4, "CCSD(T) on a cluster": 2.0, "HSE06-D3(BJ)": 3.1, "rev-vdW-DF2": 4.1, "RPBE": 1.4, "ωB97M-V on a cluster": 2.4}, "spread_in_decades": 2.1}, {"celsius": 600, "log10_per_second": {"r²SCAN+rVV10": 3.2, "CCSD(T) on a cluster": 2.4, "HSE06-D3(BJ)": 3.1, "rev-vdW-DF2": 3.7, "RPBE": 2.0, "ωB97M-V on a cluster": 2.6}, "spread_in_decades": 1.3}]}, {"of": "From the path's start over the saddle. The molecule can desorb instead, so this doesn't rank gases by how readily they react.", "rates": [{"celsius": 25, "log10_per_second": {"r²SCAN+rVV10": null, "CCSD(T) on a cluster": 10.4, "HSE06-D3(BJ)": null, "rev-vdW-DF2": null, "RPBE": null, "ωB97M-V on a cluster": 10.9}}]}, {"of": "Backwards from the path's end over the saddle. The molecule can desorb instead, so this doesn't rank gases by how readily they react.", "rates": [{"celsius": 25, "log10_per_second": {"r²SCAN+rVV10": -4.9, "CCSD(T) on a cluster": -9.6, "HSE06-D3(BJ)": -7.4, "rev-vdW-DF2": -4.9, "RPBE": null, "ωB97M-V on a cluster": -8.4}, "spread_in_decades": 4.7}, {"celsius": 250, "log10_per_second": {"r²SCAN+rVV10": 2.5, "CCSD(T) on a cluster": null, "HSE06-D3(BJ)": 1.1, "rev-vdW-DF2": 2.5, "RPBE": null, "ωB97M-V on a cluster": null}}]}]}, "notes": ["Where two minima follow each other on the path, the saddle between them wasn't located. They can differ in conformation or in bonding.", "A separate search over sites and conformers found no product of this equation alone that lies more than 0.05 eV below this path's.", "In the potential, 10 of the 10 paths that were found reached the product with no saddle."], "states": {"about": "All of these are r²SCAN+rVV10's, unless a key names another method. An atom's number is its place in the cell, and a bonded neighbour is any atom within about 1.3 times the sum of the covalent radii, which at a saddle can be a mere contact. Energies count from the surface before the step, with any arriving gas far away. An imaginary wavenumber is from DFT's curvature along a direction that the optimiser's model gave, so its size is roughly a lower limit. Stiff vibrations are the harmonic ones above 1300 cm⁻¹, of the atoms around the reacting bonds alone. An atom's moment is that within its Voronoi cell. A slab's gap and edges are those of the whole thin slab at its k-points, surface states and underside included, so they aren't the material's own. Those points omit Γ, so they can overstate even the slab's gap, and serve only to compare states. Where a molecule has no bound empty level, its LUMO is a state of its box. The dipole is the whole cell's, and is positive where its positive end is on top. Bader's charges are left out where their basins were doubtful, and on a slab with covalent bonds between like atoms, where their signs can mislead. Hirshfeld's are on another scale, and are usually several times smaller. ", "in_order": [{"state": "the surface before the step", "is": "a minimum", "lengths_Å": {"Si49–H73": 1.49}, "stiff_vibrations_per_cm": [2145, 2146, 2150], "bonded_neighbours_Å": {"Si49": "H73 1.49, Si56 2.34, Si58 2.34, Si46 2.35", "H73": "Si49 1.49"}, "hirshfeld_charges_e": {"Si49": 0.07, "H73": -0.07}, "gap_eV": {"r²SCAN+rVV10": 2.07, "HSE06-D3(BJ)": 2.51}, "band_edges_from_the_vacuum_eV": {"r²SCAN+rVV10": {"highest_filled": -5.31, "lowest_empty": -3.23}, "HSE06-D3(BJ)": {"highest_filled": -5.54, "lowest_empty": -3.03}}, "dipole_e_Å": 0.0}, {"state": "the arriving gas", "is": "a molecule of CF₃", "bonded_neighbours_Å": {"C85": "F86 1.32, F87 1.32, F88 1.32"}, "hirshfeld_charges_e": {"C85": 0.25}, "moments_muB": {"molecule": 1.0, "C85": 0.73}, "homo_lumo_gap_eV": {"r²SCAN+rVV10": 3.85, "HSE06-D3(BJ)": 4.78}}, {"state": "the path's start", "is": "a minimum", "energy_eV": -0.18, "lengths_Å": {"C85–H73": 2.82, "Si49–H73": 1.49}, "stiff_vibrations_per_cm": [2146, 2150, 2157], "bonded_neighbours_Å": {"Si49": "H73 1.49, Si56 2.34, Si58 2.34, Si46 2.35", "H73": "Si49 1.49", "C85": "F88 1.32, F87 1.32, F86 1.32"}, "hirshfeld_charges_e": {"Si49": 0.06, "H73": -0.08, "C85": 0.27}, "moments_muB": {"cell": 1.0, "C85": 0.69}, "gap_eV": {"r²SCAN+rVV10": 2.05, "HSE06-D3(BJ)": 2.47}, "dipole_e_Å": -0.06}, {"state": "intermediate 1", "is": "a minimum", "energy_eV": -0.18, "lengths_Å": {"C85–H73": 2.82, "Si49–H73": 1.49}}, {"state": "the saddle", "is": "a saddle", "energy_eV": -0.11, "lengths_Å": {"C85–H73": 1.88, "Si49–H73": 1.55}, "angles_deg": {"Si49–H73–C85": 158}, "stiff_vibrations_per_cm": [1467, 2147, 2149], "bonded_neighbours_Å": {"Si49": "H73 1.55, Si58 2.34, Si56 2.34, Si46 2.34", "H73": "Si49 1.55", "C85": "F87 1.33, F88 1.33, F86 1.33"}, "hirshfeld_charges_e": {"Si49": 0.05, "H73": -0.08, "C85": 0.26}, "moments_muB": {"cell": 1.0, "C85": 0.55}, "gap_eV": {"r²SCAN+rVV10": 1.86, "HSE06-D3(BJ)": 2.27}, "dipole_e_Å": -0.11}, {"state": "the path's end", "is": "a minimum", "energy_eV": -1.3, "lengths_Å": {"C85–H73": 1.09, "Si49–H73": 3.14}, "stiff_vibrations_per_cm": [1363, 1369, 2154, 2156, 3080], "bonded_neighbours_Å": {"Si49": "Si56 2.33, Si58 2.33, Si46 2.33", "H73": "C85 1.09", "C85": "H73 1.09, F88 1.34, F87 1.34, F86 1.34"}, "hirshfeld_charges_e": {"Si49": 0.02, "H73": 0.03, "C85": 0.24}, "moments_muB": {"cell": 1.0, "Si49": 0.6}, "gap_eV": {"r²SCAN+rVV10": 1.17, "HSE06-D3(BJ)": 1.54}, "dipole_e_Å": -0.3}, {"state": "the surface after the step", "is": "a minimum", "stiff_vibrations_per_cm": [2150, 2152], "bonded_neighbours_Å": {"Si49": "Si58 2.33, Si56 2.33, Si46 2.33"}, "hirshfeld_charges_e": {"Si49": 0.02}, "moments_muB": {"cell": 1.0, "Si49": 0.66}, "gap_eV": {"r²SCAN+rVV10": 1.21, "HSE06-D3(BJ)": 1.57}, "band_edges_from_the_vacuum_eV": {"r²SCAN+rVV10": {"highest_filled": -5.07, "lowest_empty": -3.87}, "HSE06-D3(BJ)": {"highest_filled": -5.28, "lowest_empty": -3.71}}, "dipole_e_Å": -0.01}, {"state": "the leaving gas", "is": "a molecule of CHF₃", "lengths_Å": {"C85–H73": 1.09}, "stiff_vibrations_per_cm": [1367, 1367, 3102], "bonded_neighbours_Å": {"H73": "C85 1.09", "C85": "H73 1.09, F87 1.34, F88 1.34, F86 1.34"}, "hirshfeld_charges_e": {"H73": 0.06, "C85": 0.25}, "homo_lumo_gap_eV": {"r²SCAN+rVV10": 9.8, "HSE06-D3(BJ)": 10.61}}]}, "structures": {"about": "Positions in Å of the reacting groups and the atoms that hold them, with the vacuum along +z. The minima and saddles are r²SCAN+rVV10's. The slab is periodic in its plane, so two bonded atoms may be printed a cell apart.", "the path's start": "Si46 5.76 2.72 12.95; Si49 5.76 4.08 14.86; Si56 3.84 5.43 14.87; Si58 7.69 5.42 14.88; H73 5.74 3.20 16.06; C85 7.64 2.49 18.02; F86 7.60 3.80 18.22; F87 6.54 1.92 18.46; F88 8.71 1.96 18.58", "the saddle": "Si46 5.76 2.71 12.96; Si49 5.76 4.09 14.85; Si56 3.84 5.43 14.87; Si58 7.69 5.43 14.87; H73 5.77 3.24 16.15; C85 5.85 2.88 17.99; F86 5.82 4.10 18.49; F87 4.82 2.17 18.41; F88 6.99 2.28 18.31", "the path's end": "Si46 5.77 2.71 12.96; Si49 5.77 4.13 14.80; Si56 3.84 5.43 14.88; Si58 7.69 5.43 14.88; H73 5.64 2.01 17.11; C85 5.64 2.05 18.21; F86 5.48 3.31 18.63; F87 4.63 1.31 18.70; F88 6.79 1.57 18.71"}, "run_times": ["search for the step's paths with the learned potential PET-MAD and D3(BJ) (88 atoms): 356 s on 16 vCPUs (AMD EPYC).", "starts for a second search with the learned potential PET-MAD and D3(BJ) (88 atoms): 165 s on 8 vCPUs (AMD EPYC).", "searches for saddles and their ends with a learned potential, and not DFT (88 atoms): 21 s on one shared H100.", "single points on a second search's paths with the learned potential PET-MAD and D3(BJ) (88 atoms): 53 s on 4 vCPUs (AMD EPYC).", "search for the lowest product with the learned potential PET-MAD and D3(BJ) (88 atoms): 93 s on 16 vCPUs (AMD EPYC).", "first guesses at the step's saddles with the learned potential PET-MAD and D3(BJ) (88 atoms): 123 s on 16 vCPUs (Intel Xeon).", "relaxations with a learned potential, and not DFT (83 atoms): 4 s on one shared H100.", "checks of the proposed structures with the learned potential PET-MAD and D3(BJ) (88 atoms): 36 s on 8 vCPUs (AMD EPYC).", "single points of a molecule or a capped cluster in HSE06-D3(BJ), ωB97M-V, r²SCAN+rVV10, in a triple-zeta basis, in PySCF, 7 runs (4 to 18 atoms): 27 to 387 s each on 8 vCPUs (AMD EPYC, Intel Xeon).", "CCSD(T) of a molecule or a capped cluster in a triple-zeta basis, with MP2 in a quadruple-zeta one, in PySCF, 3 runs (4 to 14 atoms): 24 to 70 s each on 8 vCPUs (AMD EPYC, Intel Xeon).", "CCSD(T) of a molecule or a capped cluster in a triple-zeta basis, with MP2 in a quadruple-zeta one, in PySCF, 4 runs (13 to 18 atoms): 205 to 4,113 s each on 16 vCPUs (AMD EPYC, Intel Xeon)."]}